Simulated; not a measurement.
{"formula": "Cs2AgScCl6", "space_group": "Fm-3m", "property": "refractive index and optical absorption", "method": {"name": "r²SCAN+rVV10 by independent particles, moved to HSE06's gap, without excitons, local fields, phonons or spin–orbit coupling", "program": "dft", "known_error": "In our tests on 54 crystals with direct gaps over 1.2 eV, it missed the refractive index measured below the gap by 3% on average, while Abbe numbers were about a quarter too high, and absorption near the edge was often only half the measured."}, "notes": ["The onsets rest on HSE06's gap, which is too narrow in such halides, and leave out excitons, which lower a real edge and so take back part of that error. In our tests on five, that gap lay from 1.5 eV under the measured edge of absorption to 0.3 above it.", "The remaining notes are on the crystal's structure and ground state.", "r²SCAN+rVV10 puts Cu's and Ag's filled d levels too high, so such a compound's gap is typically 1 to 2 eV too narrow, and can close."], "structure": {"cell": {"a": 10.376}, "sites": [["Cs", "8c", 0.25, 0.25, 0.25], ["Ag", "4a", 0, 0, 0], ["Sc", "4b", 0.5, 0.5, 0.5], ["Cl", "24e", 0.2604, 0, 0]], "relaxed_in": "r²SCAN+rVV10", "starting_structure": "a calculated one from the Materials Project"}, "values": {"refractive_index_at_long_wavelengths": 1.79, "electronic_permittivity": 3.21, "refractive_index_at_589_nm": 1.83, "abbe_number": 34, "onset_of_direct_absorption_at_1_per_μm_eV": 4.91, "onset_above_band_gap_eV": 0.02, "onset_of_direct_absorption_at_10_per_μm_eV": 5.0, "direct_absorption_at_589_nm_per_μm": 0, "efficiency_of_an_ideal_solar_cell_0.5_μm_thick_by_direct_absorption_percent": 0.0}, "ground_state": {"method": "r²SCAN+rVV10", "program": "dft", "energy_above_hull_meV_per_atom": 0, "magnetic_order": "none"}, "notes_on_the_results": {"notes": ["Every transition is moved up by 1.31 eV, which makes the least direct gap 4.91 eV, as in HSE06. That is also its band gap, to within 0.02 eV.", "The transition across r²SCAN+rVV10's least direct gap, at L, is weak: its Kane energy 2|p|²/m is 0.26 eV, as a mean over polarisations. That is summed over the 2 transitions within about 0.03 eV of the lowest. The first transition at that point whose mean Kane energy is 1 eV or more lies 1.38 eV higher. But absorption is strong just above that gap, so the transition across the least direct gap doesn't describe the edge.", "Up to 12 eV, the mean ε₂, smoothed by 0.1 eV, has peaks of 0.61 at 5.1 eV, 5.8 at 6.5 eV, 3.9 at 9.8 eV and 3.7 at 11.1 eV."]}, "run_times": {"this_property": ["HSE06 single point with band energies (10 atoms, 3×3×3 k-mesh, bands at 3 k-points): 14 s on 16 vCPUs (AMD EPYC).", "r²SCAN+rVV10 single point with independent-particle optics (10 atoms, 4×4×4 k-mesh, 100 bands, k·p interpolation between the k-points): 24 s on 4 vCPUs (Intel Xeon).", "r²SCAN+rVV10 single point with independent-particle optics (10 atoms, 4×4×4 k-mesh, 1 k-point for the optics, 30 empty bands): 19 s on 4 vCPUs (Intel Xeon).", "Together these used 6.6 vCPU-minutes."]}}